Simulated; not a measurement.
{"step": "WF6* → WF5* + F*", "covered_by": "Cl*, 8 in the cell, or 6.4 a nm²", "face": "tetragonal WSi₂(112)", "about": "Part of a network of reactions for the thermal atomic layer deposition of WSi2 on itself. The slab was cut from the crystal at rev-vdW-DF2's lattice (a = 3.226, c = 7.858 Å), and is 8.4 Å thick, with its lowest 57% of atoms held and Si outermost. In rev-vdW-DF2 it had the lowest surface energy of 19 endings of 9 low-index faces that aren't polar, each in its smallest cell, at chemical potentials midway between those of the film's equilibria with its two neighbouring solids. In rev-vdW-DF2's tests of this slab with Cl, CO and an adatom, a finer k-mesh than the energies' moved an energy of adsorption by up to 0.005 eV (0.3%), a wider cell (where the site was the same) by 0.04 eV (2.4%), and more held layers by 0.09 eV (5.5%), where the percentages are of those energies' mean size. Its outer atoms shift off their symmetric places, in patterns that lie within 0.02 eV a cell of one another. The film is taken to be this form of the crystal, though it may grow in another, or be amorphous.", "method": "Plane-wave PAW DFT in our DFT code. rev-vdW-DF2 made the structures and vibrations, from starts that learned potentials proposed, and r²SCAN+rVV10, optB88-vdW and RPBE are single points on those structures. optB88-vdW is close kin to rev-vdW-DF2, so their agreement shows little. RPBE has no dispersion, so it binds large fragments too weakly, to the slab and to each other. A star marks what is adsorbed. Energies are electronic, with no zero-point energy unless they say so. PET-MAD ran with D3 dispersion. The slab is W24Si60, with its lowest 48 atoms held, in a cell of 1.24 nm² by 27.5 Å, with a dipole correction. Its k-mesh is 2×2 shifted for structures and 3×3 for energies, which are extrapolated from a Gaussian smearing of 0.2 eV. Each energy had a search for lower electronic states. rev-vdW-DF2's also tested for a magnet, and the other methods have spin only where it found one. In a bond or a structure the slab's atoms are marked (s) and the layer's (l), and z is from the slab's highest atom under the layer alone. Atoms count as bonded within 1.22 times the sum of their covalent radii plus 0.1 Å, and hollows of different stacking aren't told apart. Wavenumbers are with the slab held still, so by the reduced mass the stretch of a bond to one of its atoms is too low, by up to about half where that atom is much the lighter. The layer is held still too, so the stretch of a heavy atom's bond to one of its light atoms can be several times too low. The layer's copies are spectators, and whatever the equation names is added to them. Every structure has that same count, which stay whole on the slab but are arranged anew, and its energy is taken against the layer alone, as its own search arranged it, which needn't be the lowest way. What is added can squeeze the spectators into the rest of a small cell, which can cost more than on a wide face at this coverage. Only a metal atom that is added, bare or in a complex, may bond to spectators, and not if one of its ligands is their like. Any other bond to one counts as another species, and so as another step. Whether such a layer would form, or last at a process's temperature, isn't tested here. Each reactant and product is at its lowest found, in a cell of its own with the whole layer. But WF6* was sought by landing the free molecule, so a lower form may lie behind a barrier. A path may pass through such a form, and the values still count from the given one.", "the_layer_alone_in_rev-vdW-DF2": {"copies_by_their_bonds": {"Cl to 1 Si": 6, "Cl to 1 Si and 1 W": 2}, "it_rebuilds_the_face": "It moves atoms of the slab by up to about 1.3 Å."}, "search": "The learned potential PET-MAD began 18 scans and 40 guesses with the bonds half made, tried tops in 64 further arrangements of the spectators, and refined the lowest. DFT tried 2 of its lowest paths, and a lower one may exist. Moves between sites, of the spectators too, are taken to be faster than the step.", "known_errors": ["Against 15 barriers of small molecules on Ru, Rh, Ir and NiAl, derived from measurements (three are those of functionals that match molecular beams, one of them RPBE), the mean absolute error was 0.41 eV (46% of the mean size) in rev-vdW-DF2, 0.50 (55%) in r²SCAN+rVV10, 0.35 (39%) in optB88-vdW and 0.16 (18%) in RPBE. On average rev-vdW-DF2 put the 7 from the gas 0.56 eV (77%) too low, the 5 splittings on the surface 0.29 eV (31%) too low and the 3 recombinations 0.28 eV (22%) too high. In rev-vdW-DF2, 29 differences between them of over 0.2 eV (0.87 on average) were 58% off, and 86% had the right sign. So rev-vdW-DF2 missed our pass mark (0.2 eV and 25%, with differences under 50% off and 85% right in sign). RPBE met it. Trends between faces are barely tested. No measured case had a halogen, a precursor or a large ligand, or was on Mo or a silicide.", "In all 26 whole reactions that were checked against tabulated enthalpies (of metal halides, carbonyls and RuO₄), all four methods put the way from the gaseous precursor to the film too far uphill, by a mean 1.6 to 1.9 eV a molecule (47% to 57% of the mean size). Their spread doesn't show this error, and how it's shared among the steps is unknown.", "That check is of clean faces. Among spectators only two values were checked, water's binding among O on Ru and CO's barrier to burning among O on Rh (with 0.44 of a layer, against the measured 0.5), and the mean absolute error was 0.18 eV (20% of the mean size) in rev-vdW-DF2, 0.33 (37%) in r²SCAN+rVV10, 0.18 (21%) in optB88-vdW and 0.27 (30%) in RPBE. These are too few for a pass.", "A lower arrangement may exist. A fragment that is no step's reactant has seldom had such a start.", "Of 161 random states and tops on covered faces, a search twice as long from another seed found one lower by over 0.1 eV for 29 (18%), by 1.12 eV at most, and only a higher one for 25. It found one for 1 of the 2 that had none.", "In 14 random cases with no spin in the narrower cells, VASP's r²SCAN+rVV10 gave the saddles' heights over their two ends within 0.008 eV of this program's on average (1.0% of their mean size), and 0.04 eV at worst."], "outcome": "The top is a saddle that was converged on DFT's forces, with a negative curvature along its mode. DFT relaxations from its two sides gave the structures before and after it. Those could stop at 0.05 eV/Å, so either may be a shelf and no true minimum.", "top_above_the_reactants_eV": {"covered": {"rev-vdW-DF2": 0.59, "r²SCAN+rVV10": 0.49, "optB88-vdW": 0.56, "RPBE": 0.63, "range": "0.14 eV, 25% of their mean size (0.10 eV without RPBE)"}, "clean": {"rev-vdW-DF2": 0.08, "r²SCAN+rVV10": 0.08, "optB88-vdW": 0.11, "RPBE": 0.29}}, "top_above_the_free_molecule_eV": {"covered": {"rev-vdW-DF2": 0.31, "r²SCAN+rVV10": 0.14, "optB88-vdW": 0.12, "RPBE": 0.87, "range": "0.75 eV, 208% of their mean size (0.19 eV without RPBE)", "signs": "agree"}, "clean": {"rev-vdW-DF2": -0.89, "r²SCAN+rVV10": -1.36, "optB88-vdW": -1.02, "RPBE": 0.02}}, "rise_of_the_top_from_the_clean_face_eV": {"rev-vdW-DF2": 1.19, "r²SCAN+rVV10": 1.49, "optB88-vdW": 1.14, "RPBE": 0.85, "range": "0.64 eV, 55% of their mean size (0.35 eV without RPBE)", "signs": "agree"}, "rates": {"about": "By transition-state theory, at kT/h over the highest in free energy of the top and the two sides, with no tunnelling, diffusion or count of equivalent paths. Where two fragments meet, a constant is per site, and is to be multiplied by both coverages. The adsorbate's atoms vibrate harmonically on a rigid slab, with imaginary modes and those under 50 cm⁻¹ raised to that, which understates the entropy of what is loosely bound. They leave out the layer's own vibrations and the entropy of its arrangements. The products apart have no energy here, so no rise to them is counted.", "°C": [200, 300, 400], "forward": {"rev-vdW-DF2_zero_point_change_to_the_top_eV": -0.01, "rev-vdW-DF2_prefactor_over_the_top_at_300_°C_per_s": "1.3e+12", "log10_rate_constant_per_s": {"rev-vdW-DF2": [5.9, 7.0, 7.8], "r²SCAN+rVV10": [7.0, 7.9, 8.5], "optB88-vdW": [6.3, 7.3, 8.0], "RPBE": [5.5, 6.7, 7.5], "range": [1.5, 1.2, 1.0], "range_without_RPBE": [1.1, 0.9, 0.7]}}, "from_the_gas": {"about": "Of an ideal gas that is trapped at every collision, and then either leaves or takes this step, on 15 sites a nm². It assumes a free way to where the path begins, which may be a ready hole in the layer, so the real chance may be orders of magnitude lower.", "collisions_per_site_and_s_at_10_Pa": [4700.0, 4300.0, 3900.0], "log10_chance_per_collision_if_the_way_in_is_free": {"rev-vdW-DF2": [-7.1, -6.3, -5.8], "r²SCAN+rVV10": [-5.3, -4.8, -4.5], "optB88-vdW": [-5.2, -4.7, -4.4], "RPBE": [-13.1, -11.3, -10.0], "range": [7.9, 6.6, 5.6], "range_without_RPBE": [1.9, 1.6, 1.4]}}}, "in_rev-vdW-DF2": {"apart": {"WF6*": "it lies clear of the slab"}, "along_the_path": {"before": {"eV_against_the_top_on_the_structures_mesh": -0.31, "parting_W1–F3_Å": 2.16, "bonded": "F to 1 Si"}, "top": {"eV_against_the_top_on_the_structures_mesh": 0.0, "parting_W1–F3_Å": 2.86, "bonded": "F to 1 Si"}, "after": {"eV_against_the_top_on_the_structures_mesh": -0.38, "parting_W1–F3_Å": 3.78, "bonded": "F to 1 Si; W to a spectator's Cl"}}, "at_the_top": {"bonds_to_the_slab_Å": {"F3–Si(s)": [1.66]}, "own_bonds_Å": {"W1–F2": 1.83, "W1–F4": 1.89, "W1–F5": 1.84, "W1–F6": 1.83, "W1–F7": 1.88}, "bader_charge_e": -0.68, "bader_charges_e": {"W1": 3.01, "F2": -0.56, "F3": -0.86, "F4": -0.6, "F5": -0.54, "F6": -0.56, "F7": -0.59}, "work_function_eV": {"the_layer_alone": 5.46, "with_it": 5.5}, "moment_of_the_cell_μB": 0.72, "wavenumbers_cm-1": "19i 22 29 35 74 83 120 163 175 185 207 224 241 246 253 559 625 647 694 701 705", "to_the_nearest_spectators_Å": ["F3–Cl(l) 2.94", "F6–Cl(l) 3.14", "W1–Cl(l) 3.21"], "structure_Å": "W1 0.00 0.00 4.17; F2 1.24 1.09 3.40; F3 -0.59 0.21 1.38; F4 1.33 -1.18 4.80; F5 -0.17 0.53 5.92; F6 -1.14 -1.39 3.87; F7 -1.38 1.21 3.78; Si(s) 0.41 -0.53 0.28; Cl(l) 2.01 1.09 0.31; Cl(l) -2.02 -3.16 1.44; Cl(l) 1.29 -1.74 1.80"}}, "notes": ["WF6* is bound differently on the clean face (F to 1 Si (×2)), so the two faces' values are of unlike states.", "On the clean face, the saddle's mode hardly changes the reacting W–F distance, so it's mainly another motion, such as a turn, a slide or an approach to the slab.", "In RPBE the reactant lies above the free molecule at this structure, so barriers and rates from that state mean little there."], "doubts": ["Some of these results are doubtful; see the notes after them."], "notes_on_the_results": {"doubts": ["WF6*, with the layer, moves an atom of the slab by about 1.35 Å, so it doesn't simply lie on the face as that was cut.", "The top, with the layer, moves an atom of the slab by about 1.68 Å, so it doesn't simply lie on the face as that was cut."]}, "run_times": ["a search for a fragment's layers with the learned potential PET-MAD (102 atoms): 2,910 s on 16 vCPUs (AMD EPYC).", "anneals by molecular dynamics, and relaxations with a learned potential, and not DFT (92 atoms): 104 s on one shared H100.", "relaxations with a learned potential, and not DFT (92 atoms): 2 s on one shared H100.", "rev-vdW-DF2 relaxation of a slab in our DFT code, 5 runs (92 atoms): 60 to 92 s each on 16 vCPUs (AMD EPYC, Intel Xeon).", "rev-vdW-DF2 single point on a slab in our DFT code, with a search for lower electronic states, 4 runs (92 to 99 atoms): 41 to 503 s each on 16 vCPUs (AMD EPYC, Intel Xeon).", "a search for a fragment's poses with the learned potential PET-MAD (91 atoms): 800 s on 16 vCPUs (AMD EPYC).", "a search for a step's saddles with the learned potential PET-MAD, 2 runs (91 to 99 atoms): 1,553 to 2,045 s each on 16 vCPUs (AMD EPYC, Intel Xeon).", "a search for a fragment's poses among spectators with the learned potential PET-MAD (99 atoms): 978 s on 16 vCPUs (Intel Xeon).", "rev-vdW-DF2 search for a saddle and its ends in our DFT code, with the learned potential PET-MAD choosing the steps (99 atoms): 1,116 s on 16 vCPUs (AMD EPYC).", "r²SCAN+rVV10 single point on a slab in our DFT code, with a search for lower electronic states, 2 runs (92 to 99 atoms): 210 to 778 s each on 16 vCPUs (AMD EPYC, Intel Xeon).", "optB88-vdW single point on a slab in our DFT code, with a search for lower electronic states, 2 runs (92 to 99 atoms): 55 to 1,086 s each on 16 vCPUs (Intel Xeon).", "RPBE single point on a slab in our DFT code, with a search for lower electronic states, 2 runs (92 to 99 atoms): 40 to 384 s each on 16 vCPUs (Intel Xeon).", "rev-vdW-DF2 force constants of an adsorbate by finite differences in our DFT code, 2 runs (99 atoms): 676 to 1,309 s each on 16 vCPUs (Intel Xeon)."]}